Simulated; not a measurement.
{"formula": "BaCuAsS4", "space_group": "I-4", "property": "dielectric response", "method": {"name": "r²SCAN perturbation theory for the field, and r²SCAN+rVV10 finite displacements for the vibrations, at 0 K", "program": "dft", "known_error": "In our tests against measurements, in r²SCAN, electronic permittivities over 5, in transition metals' compounds, were typically 16% too high (12 crystals), and static ones under 20 in those compounds were 13% off (10, mostly measured at room temperature)."}, "notes": ["In our tests on crystals that have gaps under 1.5 eV and no Pb or Bi, the electronic permittivity was up to 40% off.", "Our six compounds of Cu had electronic permittivities 15 to 38% too high.", "The indices and the reflectance, at normal incidence, hold well below the gap and above the vibrations, and the polarisability is by Clausius and Mossotti's relation. A single permittivity is a mean over directions, and the single index and the reflectance follow from the mean electronic permittivity. The principal indices are listed lowest first, and the birefringence is their spread.", "Tensors have x along a and y in the plane of a and b, and a Born tensor is that of the atom at its site's listed position, with a row for each direction of the field.", "The listed frequencies are harmonic, at Γ and transverse, with each degenerate set given once. Stability away from Γ wasn't calculated.", "The static permittivity is for a cell that keeps its shape, so it leaves out any part from a piezoelectric strain.", "The remaining notes are on the crystal's structure and ground state.", "r²SCAN+rVV10 puts Cu's and Ag's filled d levels too high, so such a compound's gap is typically 0.6 to 1.1 eV too narrow, and can close."], "caution": "Some of these results are doubtful; see the notes after them.", "values": {"static_permittivity": 10.7, "electronic_permittivity": 6.37, "ionic_permittivity": 4.32, "refractive_index": 2.52, "principal_refractive_indices": [2.4, 2.584, 2.584], "birefringence": 0.184, "reflectance_below_the_gap": 0.187, "electronic_polarisability_Å3_per_formula_unit": 28.2, "static_permittivity_tensor": [[11.5, 0, 0], [0, 11.5, 0], [0, 0, 9.04]], "electronic_permittivity_tensor": [[6.68, 0, 0], [0, 6.68, 0], [0, 0, 5.76]], "born_charges_e": [{"site": "Ba", "mean": 2.62, "tensor": [[2.66, 0.27, 0], [-0.27, 2.66, 0], [0, 0, 2.56]]}, {"site": "Cu", "mean": 0.55, "tensor": [[0.69, 0.77, 0], [-0.77, 0.69, 0], [0, 0, 0.29]]}, {"site": "As", "mean": 2.64, "tensor": [[3.05, 1.13, 0], [-1.13, 3.05, 0], [0, 0, 1.8]]}, {"site": "S", "mean": -1.45, "tensor": [[-2.0, -0.39, -0.19], [0.69, -1.2, -0.33], [-0.76, 0.1, -1.16]]}], "infrared_active_frequencies_cm-1": [60, 70, 102, 131, 165, 170, 287, 306, 360, 381], "permittivity_that_each_adds": [1.72, 0.56, 0.26, 0.18, 0.18, 0.27, 0.84, 0.11, 0.07, 0.14], "other_optical_frequencies_cm-1": [120, 244, 358], "highest_polar_longitudinal_frequency_cm-1": 389}, "structure": {"cell": {"a": 6.86, "c": 7.837}, "sites": [["Ba", "2a", 0, 0, 0], ["Cu", "2b", 0, 0, 0.5], ["As", "2c", 0, 0.5, 0.25], ["S", "8g", 0.1514, 0.2479, 0.3664]], "relaxed_in": "r²SCAN+rVV10", "starting_structure": "a calculated one from the Alexandria database"}, "ground_state": {"method": "r²SCAN+rVV10", "program": "dft", "energy_above_hull_meV_per_atom": 115, "magnetic_order": "none"}, "notes_on_the_results": {"notes": ["The least direct gap is only 1.25 eV in r²SCAN+rVV10, whose gaps are usually too narrow, so the electronic permittivity and the figures that grow with it may be too large. In our tests r²SCAN's ε∞ was 7% above measurement in GaAs, but 29% in Cu₂O, whose band edge has d states.", "Of the 4.32 that the ions add to the mean permittivity, 1.72 comes from the vibration at 60 cm⁻¹ (kinetic energy 71% S, 15% Ba and 11% Cu), 0.84 from that at 287 cm⁻¹ (68% S, 19% As and 13% Cu) and 0.56 from that at 70 cm⁻¹ (61% Ba and 23% Cu). The polar vibrations' mean frequency, weighted by what each adds and taken over inverse squares, is 81 cm⁻¹.", "The lowest optical vibration's kinetic energy is 71% S, 15% Ba and 11% Cu, and the highest one's 72% S and 27% As."]}, "run_times": {"this_property": ["r²SCAN+rVV10 finite-difference Γ-point phonons with their ground state (7 atoms, 5×5×5 k-mesh): 82 s on 16 vCPUs (Intel Xeon).", "r²SCAN DFPT permittivity and Born charges with their ground state (7 atoms, 5×5×5 k-mesh, further k-points of its own for the field's response): 11 s on 16 vCPUs (AMD EPYC).", "Together these used 25 vCPU-minutes."]}}